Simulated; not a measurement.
{"formula": "Y4C3", "space_group": "I-43d", "property": "Seebeck coefficient against doping and temperature", "of": {"carriers": "holes"}, "method": {"name": "Boltzmann equation at a constant relaxation time, on HSE06's bands with spin–orbit coupling, as our own script fitted them to its levels and r²SCAN's", "program": "The DFT code and BoltzTraP2 26.3.1", "known_error": "In our tests on 16 doped crystals with gaps under 1 eV in r²SCAN, it missed 66 measured coefficients by 20 μV/K in the median, and nine in ten by under 70."}, "notes": ["BoltzTraP2 interpolated the bands from 62 k-points that symmetry leaves distinct, and misses further points near the edges by about 1 meV.", "Each mass is that of one parabolic band with as many holes and the same conductivity or Seebeck coefficient.", "While one sign of carrier conducts, the coefficient depends on how the relaxation time changes with energy, and not on its length. The second set of values has scattering in proportion to the density of states, which in doped crystals missed measurements by more, nearly always falling short, and sometimes had the wrong sign.", "The highest power factor is sought among the dopings of 10¹⁷ to 10²¹ per cm³ that give the coefficient the carriers' own sign, and leave the Fermi level within 0.5 eV of the gap.", "Doping only moves the Fermi level in the static crystal's bands, which is crude at 10²¹ per cm³. Phonon drag and polarons are left out, and whether the crystal can be so doped or so heated isn't calculated.", "The remaining notes are on the crystal's structure and ground state.", "In an intermetallic compound, boride, carbide or silicide of a transition metal, the gap in r²SCAN can be too wide as well as too narrow."], "caution": "Some of these results are doubtful; see the notes after them.", "values": {"net_doping_per_cm3": [1e+18, 1e+19, 1e+20, 1e+21], "seebeck_coefficient_microvolt_per_K": {"300 K": [432, 242, 88, 23], "600 K": [530, 334, 155, 45], "900 K": [584, 391, 204, 68]}, "seebeck_coefficient_with_scattering_by_density_of_states_microvolt_per_K": {"300 K": [355, 176, 50, -1], "600 K": [461, 268, 99, -1], "900 K": [515, 322, 138, 6]}, "conductivity_over_relaxation_time_1e18_per_ohm_m_s": {"300 K": [0.092, 0.91, 8.7, 54], "600 K": [0.086, 0.85, 8.0, 52], "900 K": [0.078, 0.77, 7.3, 49]}, "undoped_seebeck_coefficient_microvolt_per_K": {"600 K": 151, "900 K": 177}, "undoped_seebeck_coefficient_with_scattering_by_density_of_states_microvolt_per_K": {"600 K": 321, "900 K": 293}, "undoped_conductivity_over_relaxation_time_1e18_per_ohm_m_s": {"600 K": 0.00011, "900 K": 0.0079}, "undoped_carriers_of_each_sign_per_cm3": {"600 K": 720000000000000.0, "900 K": 6.3e+16}, "fermi_level_below_the_valence_band_top_eV": {"300 K": [-0.06, 0.01, 0.12, 0.43], "600 K": [-0.18, -0.06, 0.1, 0.41], "900 K": [-0.33, -0.15, 0.06, 0.39]}, "conductivity_mass_in_electron_masses": {"300 K": [0.31, 0.31, 0.33, 0.52], "600 K": [0.33, 0.33, 0.35, 0.54], "900 K": [0.36, 0.37, 0.39, 0.58]}, "seebeck_mass_in_electron_masses": {"300 K": [0.62, 0.64, 0.67, 0.75], "600 K": [0.66, 0.67, 0.69, 0.76], "900 K": [0.69, 0.7, 0.71, 0.77]}, "highest_power_factor_over_relaxation_time_1e10_W_per_m_K2_s": {"300 K": 7.3, "600 K": 19, "900 K": 33}, "doping_at_that_power_factor_per_cm3": {"300 K": 5e+19, "600 K": 1e+20, "900 K": 2e+20}, "seebeck_coefficient_at_that_power_factor_microvolt_per_K": {"300 K": 130, "600 K": 140, "900 K": 147}, "gap_of_these_bands_eV": 1.13}, "structure": {"cell": {"a": 7.879}, "sites": [["Y", "16c", 0.0447, 0.0447, 0.0447], ["C", "12a", 0.375, 0, 0.25]], "relaxed_in": "r²SCAN", "starting_structure": "a calculated one from the Alexandria database"}, "ground_state": {"method": "r²SCAN", "program": "dft", "energy_above_hull_meV_per_atom": 52, "magnetic_order": "none"}, "notes_on_the_results": {"notes": ["The bands are r²SCAN's, corrected by a fit to HSE06's own levels at 34 k-points. Near the edges the fit misses a point that is left out of it by about 2 meV, on average.", "The bands have a gap of 1.13 eV, against a gap of 0.79 eV in r²SCAN with spin–orbit coupling.", "Within 0.3 eV of their top, the valence bands have maxima at Γ (one valley, shared by 2 bands) and at Γ (one valley, 0.03 eV lower).", "The undoped values hang on the gap, and the coefficient above all on the assumption that electrons and holes have the same relaxation time. At 600 and 900 K they hold only for a perfect crystal, since a real one's defects can outnumber so few carriers. At 600 K the coefficient can be tens of μV/K off, since the sums count no state over 18 kT from the Fermi level. At 300 K the gap is too wide for the sums to give them."]}, "run_times": {"this_property": ["r²SCAN+SOC single point with band energies, 5 runs (14 atoms, 5×5×5 k-mesh): from 15 s (bands at 4 k-points) to 25 s (bands at 35 k-points) on 16 vCPUs (AMD EPYC), summing to 1.8 min.", "Gaussian-process model of a hybrid's correction to the bands, 3 runs: 2 s each on 4 vCPUs (AMD EPYC), summing to 6 s.", "HSE06+SOC single point with band energies, 2 runs (14 atoms, 3×3×3 k-mesh, light settings): 4.7 min (bands at 12 k-points) and 5.3 min (bands at 18 k-points) on 16 vCPUs (AMD EPYC).", "BoltzTraP2, band interpolation and Boltzmann transport (14 atoms, 24 bands, 62 irreducible k-points): 12 s on 4 vCPUs (AMD EPYC).", "BoltzTraP2, band interpolation and search for valleys (14 atoms, 24 bands, 62 irreducible k-points): 8 s on 4 vCPUs (AMD EPYC).", "Together these used 3.2 vCPU-hours."]}}